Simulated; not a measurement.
{"formula": "Bi2OS2", "space_group": "P4/nmm", "property": "point defect", "of": {"defect": "F on O's site"}, "method": {"name": "HSE06 supercell at one k-point, with the atoms held where r²SCAN+rVV10 left them after a search in PBEsol, and corrected for its size", "program": "VASP 6.6.1, with our DFT code for the band gap and the permittivities, and pydefect 0.10.1 for the correction", "known_error": "Twenty donors' levels were 0.13 eV from measured ones on average, but the eight deeper than 0.1 eV were 0.3 off and the worst 1.2."}, "notes": ["A DX centre isn't ruled out, since the search has missed that deep state of charge −1 in other such donors. Only the nearest neighbours are listed, so longer bonds may be left out.", "A shallow level's depth isn't the hybrid's own, since the model takes its mass and permittivity from the study in r²SCAN.", "The remaining notes are on the crystal's structure and ground state.", "The ground state's two gaps alone don't show whether spin–orbit coupling has inverted the bands.", "Without spin–orbit coupling, the gap in r²SCAN+rVV10 of a compound of Pb, Bi or Po can be far wider than the real one, as it is in PbTe and Bi₂Te₃.", "With spin–orbit coupling a gap in r²SCAN+rVV10 is usually too narrow, unless the bands are inverted, so it needn't be nearer the real one than the gap without."], "caution": "Some of these results are doubtful; see the notes after them.", "values": {"host_band_gap_eV": 1.28, "stable_charges": [1, 0], "transition_levels": [{"charges": "+1/0", "above_valence_band_eV": 1.28, "below_conduction_band_eV": 0.0, "kind": "shallow donor"}]}, "structure": {"origin_choice": 2, "cell": {"a": 3.948, "c": 13.913}, "sites": [["Bi", "2c", 0.25, 0.25, 0.0898], ["Bi", "2c", 0.25, 0.25, 0.6331], ["O", "2a", 0.75, 0.25, 0], ["S", "2c", 0.25, 0.25, 0.3924], ["S", "2c", 0.25, 0.25, 0.8129]], "relaxed_in": "r²SCAN+rVV10", "starting_structure": "a calculated one from the Materials Project"}, "ground_state": {"method": "r²SCAN+rVV10", "program": "our DFT code", "energy_above_hull_meV_per_atom": 0, "magnetic_order": "none"}, "notes_on_the_results": {"notes": ["Charges from +1 to −1 were calculated, in a supercell of 80 atoms whose images lie 11.2 Å apart. There, at one mean-value k-point, away from Γ, VASP relaxed eight defect structures with PBEsol, and then, with r²SCAN+rVV10, the best at each charge that the defect held. A relaxation stops, often at its first step in the second functional, once it is predicted to gain under 4 meV more in the first or 8 meV in the second, and that gain is counted. One that runs out of steps may have up to 50 meV left. The size correction (after Kumagai and Oba) uses a static permittivity of 27 to over 200 by axis.", "VASP then ran HSE06 on two of the defect's structures and on the perfect cell, with the atoms held. Those are the states that were stable in r²SCAN or might become so, and the hybrid hasn't tested any other charge. The valence-band top is the perfect cell's highest level, moved by r²SCAN's step from its k-point to the true top, and the gap of 1.3 eV is HSE06's by our DFT code. These values leave out spin–orbit coupling, which narrows the ground state's gap by 0.59 eV.", "As the Fermi level rises through the gap, the defect's charge goes from +1 to 0. (+1/0) is shallow: no deeper state of its electron was found, and a hydrogen-like model with a calculated band mass of 0.28 free-electron masses binds it by under 0.01 eV. No negative state was found to be stable in the gap.", "Counting from the valence-band top, the study from r²SCAN+rVV10's energies, in the same gap, has (+1/0) shallow, under 0.01 eV from the conduction-band bottom by a hydrogen-like model.", "At a charge of +1, it has 4 Bi at 2.49 Å and 4 O at 2.77 Å, where O had 4 Bi at 2.34 Å and 4 O at 2.79 Å.", "In HSE06 some of the charge is in a band at a charge of 0, so that state is left out.", "These further numbers aren't settled. A state at a charge of 0 isn't counted, since some of the charge is in a band. If it is counted, then by HSE06's own states, at +1 and 0, (+1/0) lies 0.60 eV inside the conduction band. The energy of so spread an electron depends on the cell. At its one k-point, the perfect crystal's lowest empty level lies 0.66 eV above the conduction-band bottom, and the electron gains up to 0.08 eV by exchange with itself."]}, "run_times": {"this_property": ["Our DFT code, r²SCAN single point, 2 runs (10 atoms): 5 s (50 k-points) and 6 s (196 k-points) on 4 vCPUs.", "Our DFT code, r²SCAN single point with band energies, 7 runs (10 atoms): from 5 s (50 k-points, bands at 7 k-points) to 9 s (50 k-points, bands at 10 k-points) on 4 vCPUs, summing to 52 s.", "Our DFT code, HSE06 single point with band energies (10 atoms, 98 k-points, bands at 2 k-points): 31 s on 16 vCPUs (AMD EPYC).", "Our DFT code, r²SCAN DFPT Γ-point phonons, permittivity and Born charges with their ground state (10 atoms, 128 k-points, 672-point k-mesh for the field's response in a reduced basis): 4.5 min on 16 vCPUs (AMD EPYC).", "Our DFT code, r²SCAN DFPT Γ-point phonons with their ground state (10 atoms, 400 k-points): 4.0 min on 16 vCPUs (AMD EPYC).", "pydefect, finite-size charge corrections, 8 runs: 3 to 5 s each on 4 vCPUs (AMD EPYC), summing to 34 s.", "Its runs, timed or not, include those on the perfect crystal, and the semilocal search for the defect's structures."]}}